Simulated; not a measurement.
{"formula": "ZrSnTe", "space_group": "P4/nmm", "property": "vacancy", "of": {"defect": "Zr vacancy", "charge": 0}, "method": {"name": "r²SCAN supercell, relaxed in a fixed cell", "program": "dft", "known_error": "In 25 pure metals the vacancy's energy was 0.3 eV from the measured one on average and up to 1.1 eV off; no alloy or metallic compound was checked, and of magnetic compounds only two oxides, whose O vacancies were 0.3 and 0.9 eV too high."}, "notes": ["It is in a supercell of 48 atoms that repeats every 11.6 Å.", "In the compound the chemical potential of Zr is at most its element's, and wherever it is lower, the vacancy costs less by as much.", "The values leave out spin–orbit coupling."], "caution": "Some of these results are doubtful; see the notes after them.", "values": {"formation_energy_with_its_atom_put_in_its_element_eV": 2.28, "the_same_with_no_atom_moved_eV": 2.46, "element_as": "ω-Zr (space group P6/mmm, lower in r²SCAN than its usual form)", "change_of_net_moment_muB": 0.0}, "structure": {"origin_choice": 2, "cell": {"a": 4.095, "c": 8.785}, "sites": [["Zr", "2c", 0.25, 0.25, 0.2635], ["Sn", "2a", 0.75, 0.25, 0], ["Te", "2c", 0.25, 0.25, 0.6198]], "relaxed_in": "r²SCAN", "starting_structure": "a calculated one from the Materials Project"}, "ground_state": {"method": "r²SCAN", "program": "dft", "energy_above_hull_meV_per_atom": 0, "magnetic_order": "none"}, "notes_on_the_results": {"notes": ["The energy with no atom moved is rough, since it adds the gain by relaxing as found on the relaxation's coarser k-points.", "Relaxing moves the nearest atoms: 5 Te by 0.02 Å outwards on average; 4 Sn by 0.05 Å inwards.", "The final run's finer k-points raised the vacancy's energy by 0.18 eV, which is included. A learned potential (PET-OMat) gave DFT its first guess, and found no other low minimum by pushing the atoms around this vacancy."]}, "run_times": {"this_property": ["The learned potential PET-OMat, relaxations of a supercell with a vacancy (47 atoms, 1 defect position): 30 s on 16 vCPUs (AMD EPYC).", "r²SCAN relaxation in a fixed cell, 2 runs (16 k-points): 23 s (47 atoms, 5 steps) and 24 s (48 atoms, 4 steps) on 16 vCPUs (AMD EPYC).", "r²SCAN single point, 3 runs (47 atoms): from 31 s (16 k-points, spin-polarised) to 62 s (5×5×5 k-mesh) on 16 vCPUs (AMD EPYC), summing to 2.1 min.", "r²SCAN single point, 3 runs: from 6 s (6 atoms, 128 k-points) to 50 s (47 atoms, 16 k-points) on 4 vCPUs (AMD EPYC), summing to 73 s.", "Together these used 59 vCPU-minutes.", "Its runs, timed or not, include those on the perfect crystal, but not any shared ones behind its element's energy."]}}